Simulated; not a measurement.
{"material": "amorphous As₂₈Ge₂₈Te₂₃Se₂₁", "nominal_atomic_percent": {"As": 28.0, "Ge": 28.0, "Se": 21.0, "Te": 23.0}, "how_its_cells_were_made": "A learned potential (a NEP) cooled 6 melts of about 100 atoms (starting temperature 1200 K) at 0.7 K/ps, under 0.3 GPa, and another, PET-MAD, annealed them. VASP, in r²SCAN+rVV10 without spin, then relaxed each glass's atoms and volume at 0 K. The melts were cooled under a load, which was chosen to bring six trial glasses near their measured densities. So fast a quench leaves more disorder than a real glass has, and the composition may really crystallise or unmix.", "cell": "Number 4 of 6. One cell's values scatter about the glass's.", "atoms_in_the_cell": {"As": 28, "Ge": 28, "Se": 21, "Te": 23}, "structure": {"method": "A learned potential's quench, last relaxed in r²SCAN+rVV10 by our DFT code.", "cubic_cell_side_angstrom": 14.211, "positions_angstrom": {"As": [[3.8, 4.37, 6.01], [5.32, 6.01, 0.18], [1.93, 0.85, 13.05], [8.36, 14.02, 10.76], [4.24, 10.1, 0.82], [0.02, 0.29, 11.43], [6.92, 4.74, 4.23], [7.51, 4.93, 0.33], [11.71, 8.85, 2.04], [4.11, 2.22, 4.62], [13.86, 5.57, 7.03], [10.93, 6.54, 1.6], [1.52, 12.98, 0.11], [13.89, 9.76, 7.39], [6.79, 7.13, 7.23], [0.29, 12.13, 12.13], [12.25, 5.63, 5.14], [1.12, 5.47, 10.1], [10.98, 10.43, 12.88], [8.47, 6.69, 4.06], [0.73, 6.82, 12.09], [13.47, 0.35, 5.84], [11.75, 6.63, 13.48], [8.21, 2.73, 3.6], [12.72, 8.95, 13.93], [9.94, 7.38, 11.98], [1.79, 11.12, 7.4], [9.52, 4.02, 7.58]], "Ge": [[4.88, 1.63, 0.24], [11.87, 13.59, 7.55], [3.62, 11.98, 13.56], [13.25, 4.16, 3.39], [1.81, 4.5, 13.96], [9.34, 1.56, 7.78], [12.72, 3.36, 14.12], [8.39, 5.42, 12.21], [6.14, 13.15, 11.48], [0.81, 7.69, 6.46], [4.61, 5.59, 12.06], [6.01, 9.42, 9.15], [6.94, 10.42, 5.35], [8.99, 8.23, 7.68], [1.42, 3.89, 6.52], [7.29, 4.72, 6.69], [9.19, 11.73, 8.23], [7.1, 2.48, 1.34], [8.54, 6.83, 1.61], [4.31, 11.71, 2.71], [11.7, 6.71, 10.29], [6.58, 8.02, 4.92], [9.98, 10.17, 0.91], [3.48, 11.49, 11.13], [1.27, 0.45, 7.26], [8.1, 1.76, 12.26], [2.62, 8.76, 3.44], [12.45, 12.34, 13.43]], "Se": [[1.05, 2.48, 8.45], [6.57, 6.23, 10.85], [11.34, 1.23, 9.02], [8.81, 1.17, 0.25], [13.55, 8.28, 10.6], [8.62, 9.51, 9.64], [10.8, 3.72, 5.57], [5.91, 10.72, 11.36], [5.88, 2.58, 12.27], [3.29, 10.68, 4.62], [5.75, 13.22, 13.87], [7.32, 1.02, 8.97], [0.44, 12.69, 4.83], [11.59, 11.67, 8.91], [9.52, 3.5, 11.37], [1.99, 9.37, 1.24], [1.02, 12.9, 8.87], [0.87, 2.31, 0.47], [0.71, 7.55, 4.08], [11.1, 7.12, 7.94], [4.17, 13.69, 10.29]], "Te": [[3.34, 14.07, 2.31], [7.68, 9.01, 0.52], [2.97, 3.76, 11.0], [3.94, 4.18, 1.41], [11.96, 0.66, 12.75], [12.83, 12.34, 1.8], [6.83, 12.04, 3.34], [11.57, 2.57, 2.23], [12.92, 4.36, 10.51], [9.73, 13.96, 5.92], [2.76, 9.48, 9.28], [14.16, 5.59, 1.41], [3.64, 0.11, 6.2], [0.95, 2.6, 4.26], [3.27, 7.45, 7.24], [4.62, 7.1, 3.48], [5.25, 3.81, 8.09], [3.2, 7.84, 12.12], [5.85, 11.52, 7.41], [9.54, 10.13, 5.88], [10.09, 12.41, 2.26], [13.03, 10.76, 5.11], [6.58, 1.4, 5.17]]}}, "density": {"method": "The volume that VASP's r²SCAN+rVV10 gave after the learned potential's quench.", "known_error": "It was about 4% under the measured density in 32 chalcogenide glasses and films.", "g_per_cm3": 5.05}, "thermal_conductivity": {"method": "Calculated by the harmonic theory of Allen and Feldman, in r²SCAN+rVV10 without spin, by our plane-wave PAW DFT code. That relaxed the cell's atoms again at its volume, to 0.003 eV/Å, and found its force constants by perturbation theory, at 300 eV and Γ. They were interpolated to 4×4×4 wavevectors, with the long-ranged forces of the Born charges. A mode's diffusivity sums its couplings to the others by the heat flux, and we gave that sum's delta function a Gaussian's standard deviation of 0.39 meV, which is four spacings of the lower half of the modes. The modes have Bose–Einstein statistics, and the structure is frozen at every temperature. Anharmonicity, the long free paths of sound waves, any electrons' heat and a film's interfaces are left out.", "known_error": "It usually reads low, and it failed its check on changes. For about 35 chalcogenide glasses and films at room temperature, it gave a median of about 0.75 of the measured value, and 0.6 to 1.15 for eight in ten. Most bulk selenides read about 0.7, as did Ge₂Sb₂Te₅, the best-measured film, while one laboratory's films and two Te-rich glasses mostly read high. It followed the changes among bulk Ge–Ga–Se glasses, but among like tellurides it did worse than assuming none. Other temperatures are unchecked, and many such glasses soften or crystallise below 600 K.", "at_300_k_w_per_m_k": 0.162, "along_x_y_and_z_at_300_k_w_per_m_k": [0.171, 0.172, 0.144], "by_temperature_w_per_m_k": {"100 K": 0.147, "150 K": 0.156, "200 K": 0.16, "250 K": 0.161, "300 K": 0.162, "400 K": 0.163, "500 K": 0.164, "600 K": 0.164}}, "dielectric_response": {"method": "Perturbation theory in r²SCAN+rVV10 by our DFT code, on one shifted k-point, with the ions' part from the harmonic modes at Γ. One soft mode can dominate that part in a cell.", "known_error": "These weren't checked against measurements, and defect levels in a quenched cell's gap can inflate them. In 99 chalcogenide cells the electronic constant was a median 6% above that of a method in VASP, and the static one 9%. In this cell, the program warned that the k-points may be too few for this response.", "electronic_dielectric_constant": 13.5, "static_dielectric_constant": 19.6, "mean_born_charges_e": {"As": 0.16, "Ge": 2.09, "Se": -1.75, "Te": -1.14}}, "run_times": ["r²SCAN+rVV10 relaxation, perturbation theory with a field and Allen–Feldman sums in our DFT code (100 atoms): 965 s on 16 vCPUs (AMD EPYC)."]}